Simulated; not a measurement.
{"subject": "A step of wet etching: the Si–O bond of Si(NH₂)(OH)₂–OSiH₃, attacked in water by H₂F₃⁻, with 3 further water molecules", "context": "The cluster is a free molecule that stands for one site of silicon oxynitride, with no lattice to hold it. The etchant is met in concentrated HF. Clusters and etchants are crossed systematically, so this needn't be a workable etch, and one step's rate isn't a film's etch rate.", "cluster_smiles": "N[Si:1](O)(O)[O:2][SiH3]", "etchant_smiles": "[F-:3].F.F", "numbered_atoms": "1 is the centre, 2 leaves it, and 3 or an atom like it attacks. Protons on N, O, S and halogens are free to move, so the names are of the starting forms.", "total_charge": -1, "method": {"search": "A learned potential (OrbMol-v2), with a correction for the solvent that we fitted to DFT, searched at random for the complexes, intermediates and saddles, with protons passing directly or by way of the other molecules. It kept only paths on which the named etchant breaks the named bond, though a water may bind the centre too, and which leave the cluster's other bonds whole. So an attack by another of the molecules, on another bond or on a capping group may be faster. Most of that search ran on a quicker network that we taught to copy the potential, which then refined the lowest. All structures are closed shells, so no path by way of radicals, or of the solid's own electrons and holes, was searched.", "structures_and_vibrations": "B3LYP-D4 in PySCF, in a C-PCM continuum of water with SMD's radii (but at least 2 Å for metals), then converged the lowest candidates, followed each saddle downhill to both its ends by relaxations in short steps, and gave the vibrations, by differences of its forces. Its basis is def2-SVP on H to F, and def2-TZVP on heavier atoms without the main groups' f functions, with diffuse functions on N, chalcogens and halogens. Every structure, vibration and energy here is from DFT or beyond. ", "energies": "Final energies are single points by PySCF, in the def2-TZVPD basis with density fitting, in SMD's continuum of water at 25 °C, with SMD18's radii for Br and I and at least 2 Å for each metal. Elements past Kr have def2's scalar-relativistic core potentials, and there is no other relativity, no spin–orbit coupling and no counterpoise correction. The second continuum is C-PCM, with 1.2 times the van der Waals radii (1.32 Å for H, and at least 2.4 Å for metals) and no surface tensions. The values in a vacuum are on the same structures. There most ions with two or more negative charges don't bind their last electrons, which only the basis holds in. CCSD(T) is a composite estimate of its basis limit in a vacuum, with ωB97M-V's solvation energy added: Hartree–Fock in quadruple zeta, MP2's correlation extrapolated from triple and quadruple zeta (both by PySCF), and Psi4's DLPNO-CCSD(T) less its local MP2 in triple zeta, with its normal cut-offs, but for a tight one on pairs and looser ones on triples. The bases are jun-cc-pV(n+d)Z for H, B to F and Al to Cl, cc-pwCVnZ for the d block, and aug-cc-pwCVnZ less its highest diffuse shell for the heavier p block, with core potentials from Cu on. The d block's outer cores and the heavier p block's d shells are correlated, and other cores are frozen. On 14 small reactions of ours, the local approximation was 0.014 eV (0.6% of their mean size) from canonical CCSD(T) on average, and at most 0.04 eV (3%), and bound every complex a little too weakly.", "charges_and_bond_orders": "Charges, Wiberg's bond orders (both in intrinsic atomic orbitals) and frontier levels are ωB97M-V's in SMD. Atoms are numbered by their lines in that point's own structure, and angles are in degrees.", "free_energies": "A free energy adds to each method's energy the zero-point and thermal terms of a rigid rotor and harmonic oscillator, with Grimme's free-rotor entropy for soft modes, at 1 mol/L. Each state is the lowest arrangement that was found for it, with no symmetry number or entropy of conformers, so values are for one bond. Changes of conformer and of hydrogen bonds, the moves of protons away from an intermediate's centre or within the reactants' and products' complexes, and a metal's uptake of water are all taken to be fast.", "barriers_and_rates": "The barrier is the largest rise in free energy along the path, from the separate reactants, their complex, or any intermediate that is reached before that rise's top. B3LYP-D4, with estimated thermal terms, judges which minima off the path are so reached. But where such a minimum seemed deep enough to raise the barrier, and its way in lay within about 30 kJ/mol of that top, ωB97M-V at 25 °C settles it for all methods. Every method's barrier is along the path that is lowest by ωB97M-V, which needn't be its own lowest. Rates are Eyring's, with no tunnelling or recrossing. The continuum is that of pure water at 25 °C at every temperature, which is a rough stand-in for a hot or concentrated bath, and its own entropy is counted in the energy. Bringing molecules together costs a gas's entropy here, so a barrier from the separate reactants probably grows too fast with temperature, by roughly 15 kJ/mol in 100 K, and these rates give no reliable activation energy."}, "known_errors": "These calculations missed their check against measurements, in every method. On 31 measured rates of molecules in water, ωB97M-V's barriers are 13 kJ/mol (17%) off on average, which is over a hundredfold in rate. It orders 49 of 53 clearly different pairs of molecules' rates rightly, but its differences are about as far off as the measured ones are large. Against 19 etch rates of Si, Ge and their compounds, each taken as one site's barrier, it's 27 kJ/mol (30%) off, and orders only 16 of 21 clear pairs rightly, so it doesn't predict selectivities. Its 22 activation energies are 30 kJ/mol (51%) too low on average. No molecule tested an oxidation, fluoride's attack on Si, or any bond of Si or Ge but Si–O, and nothing tested HfO₂, ZrO₂, a low-k film or any III–V compound but AlN. For Si–O bonds, ωB97M-V's barriers are 13 kJ/mol (19%) too high on average for four methylsiloxanes with H₃O⁺ and OH⁻, but 30 (30%) too low against six etch rates of silica. In our own tests, three new searches in place of the one, with an earlier and less thorough way of following them up, moved 102 barriers by 4 kJ/mol (6%) on average, 13 of them by over 10, and by at most 26. Converging and vibrating the structures again in a triple-zeta basis on every atom moved 21 smaller cases' barriers by 1.2 kJ/mol (1.4%) on average, and by at most 4. The forces leave out the grid's response. Adding it, on a finer grid, moved 34 structures' free energies by 0.3 kJ/mol on average (0.4% of a typical barrier), and by at most 3.", "separate_reactants": {"about": "The zero of every level is the cluster alone at 1 mol/L, and the etchant together with its waters at 1 mol/L, each in the continuum.", "cluster": {"centre": "Si2", "centre's_charge": 1.91, "centre's_neighbours": [{"atoms": "Si2–O5", "group": "O(Si), which leaves", "length_ang": 1.635, "bond_order": 0.7, "charge": -1.03, "hydrogen_bonds_accepted": 0}, {"atoms": "Si2–N1", "group": "NH₂", "length_ang": 1.692, "bond_order": 0.83, "charge": -1.07, "hydrogen_bonds_accepted": 0, "angle_from_the_leaving_atom": 117}, {"atoms": "Si2–O3", "group": "OH", "length_ang": 1.646, "bond_order": 0.73, "charge": -0.92, "hydrogen_bonds_accepted": 0, "angle_from_the_leaving_atom": 103}, {"atoms": "Si2–O4", "group": "OH", "length_ang": 1.642, "bond_order": 0.74, "charge": -0.92, "hydrogen_bonds_accepted": 0, "angle_from_the_leaving_atom": 107}], "highest_filled_eV": -10.074, "lowest_empty_eV": 0.682}, "etchant_with_its_waters": {"molecules": "HF₂⁻ + HF + 3 H₂O", "highest_filled_eV": -11.493}}, "mechanism": "associative: the centre takes a new group, and the bond breaks afterwards", "lowest_path_found": [{"point": "the reactants' complex", "molecules": "Si₂H₈NO₃⁺ + HF₂⁻ + F⁻ + 3 H₂O", "free_energy_at_25_C_kJ_per_mol": {"ωB97M-V": 0.8, "PBE0-D3(BJ)": -5.8, "r²SCAN-D4": -16.3, "LC-ωPBE-D3(BJ)": 3.8, "ωB97M-V in C-PCM": 9.7}, "energy_without_thermal_terms_by_ωB97M-V_kJ_per_mol": -79.0, "centre": "Si2", "centre's_charge": 1.93, "centre's_neighbours": [{"atoms": "Si2–O5", "group": "O(Si), which leaves", "length_ang": 1.611, "bond_order": 0.75, "charge": -1.02, "hydrogen_bonds_accepted": 0}, {"atoms": "Si2–N1", "group": "NH₃", "length_ang": 1.831, "bond_order": 0.55, "charge": -0.82, "hydrogen_bonds_accepted": 0, "angle_from_the_leaving_atom": 106}, {"atoms": "Si2–O3", "group": "OH", "length_ang": 1.602, "bond_order": 0.84, "charge": -0.96, "hydrogen_bonds_accepted": 0, "angle_from_the_leaving_atom": 111}, {"atoms": "Si2–O4", "group": "OH", "length_ang": 1.612, "bond_order": 0.82, "charge": -0.94, "hydrogen_bonds_accepted": 0, "angle_from_the_leaving_atom": 109}]}, {"point": "saddle 1", "what": "Between the two ends of its descents, Si2–F7 forms.", "unstable_mode_per_cm": "111i", "that_mode_mostly_changes": ["Si2–F7"], "free_energy_at_25_C_kJ_per_mol": {"ωB97M-V": 21.5, "PBE0-D3(BJ)": 29.3, "r²SCAN-D4": 10.4, "LC-ωPBE-D3(BJ)": 29.9, "ωB97M-V in C-PCM": 34.8}, "energy_without_thermal_terms_by_ωB97M-V_kJ_per_mol": -65.1, "centre": "Si2", "centre's_charge": 1.91, "centre's_neighbours": [{"atoms": "Si2–O5", "group": "O(Si), which leaves", "length_ang": 1.62, "bond_order": 0.74, "charge": -1.02, "hydrogen_bonds_accepted": 0}, {"atoms": "Si2–N1", "group": "NH₃", "length_ang": 1.859, "bond_order": 0.51, "charge": -0.78, "hydrogen_bonds_accepted": 0, "angle_from_the_leaving_atom": 97}, {"atoms": "Si2–O3", "group": "OH", "length_ang": 1.616, "bond_order": 0.81, "charge": -0.93, "hydrogen_bonds_accepted": 0, "angle_from_the_leaving_atom": 118}, {"atoms": "Si2–O4", "group": "OH", "length_ang": 1.616, "bond_order": 0.81, "charge": -0.93, "hydrogen_bonds_accepted": 0, "angle_from_the_leaving_atom": 118}, {"atoms": "Si2–F7", "group": "F", "length_ang": 2.479, "bond_order": 0.14, "charge": -0.66, "hydrogen_bonds_accepted": 3, "angle_from_the_leaving_atom": 78}]}, {"point": "intermediate 1", "what": "an adduct", "molecules": "Si₂H₈NO₃F + HF₂⁻ + 3 H₂O", "free_energy_at_25_C_kJ_per_mol": {"ωB97M-V": -44.4, "PBE0-D3(BJ)": -35.1, "r²SCAN-D4": -48.6, "LC-ωPBE-D3(BJ)": -36.6, "ωB97M-V in C-PCM": -34.1}, "energy_without_thermal_terms_by_ωB97M-V_kJ_per_mol": -125.0, "centre": "Si2", "centre's_charge": 1.89, "centre's_neighbours": [{"atoms": "Si2–O5", "group": "O(Si), which leaves", "length_ang": 1.667, "bond_order": 0.66, "charge": -1.03, "hydrogen_bonds_accepted": 0}, {"atoms": "Si2–N1", "group": "NH₃", "length_ang": 1.969, "bond_order": 0.41, "charge": -0.77, "hydrogen_bonds_accepted": 0, "angle_from_the_leaving_atom": 87}, {"atoms": "Si2–O3", "group": "OH", "length_ang": 1.665, "bond_order": 0.71, "charge": -0.92, "hydrogen_bonds_accepted": 1, "angle_from_the_leaving_atom": 119}, {"atoms": "Si2–O4", "group": "OH", "length_ang": 1.656, "bond_order": 0.74, "charge": -0.94, "hydrogen_bonds_accepted": 0, "angle_from_the_leaving_atom": 119}, {"atoms": "Si2–F7", "group": "F", "length_ang": 1.715, "bond_order": 0.5, "charge": -0.64, "hydrogen_bonds_accepted": 0, "angle_from_the_leaving_atom": 92}]}, {"point": "saddle 2", "what": "Between the two ends of its descents, Si2–F9 forms and H24 moves from F9 to F8.", "unstable_mode_per_cm": "130i", "that_mode_mostly_changes": ["Si2–F9"], "free_energy_at_25_C_kJ_per_mol": {"ωB97M-V": -4.5, "PBE0-D3(BJ)": 10.7, "r²SCAN-D4": -7.5, "LC-ωPBE-D3(BJ)": 7.1, "ωB97M-V in C-PCM": 7.5}, "energy_without_thermal_terms_by_ωB97M-V_kJ_per_mol": -85.9, "centre": "Si2", "centre's_charge": 1.88, "centre's_neighbours": [{"atoms": "Si2–O5", "group": "O(Si), which leaves", "length_ang": 1.69, "bond_order": 0.62, "charge": -1.04, "hydrogen_bonds_accepted": 0}, {"atoms": "Si2–N1", "group": "NH₃", "length_ang": 1.934, "bond_order": 0.46, "charge": -0.75, "hydrogen_bonds_accepted": 0, "angle_from_the_leaving_atom": 93}, {"atoms": "Si2–O3", "group": "OH", "length_ang": 1.714, "bond_order": 0.61, "charge": -0.89, "hydrogen_bonds_accepted": 1, "angle_from_the_leaving_atom": 100}, {"atoms": "Si2–O4", "group": "OH", "length_ang": 1.714, "bond_order": 0.64, "charge": -0.89, "hydrogen_bonds_accepted": 1, "angle_from_the_leaving_atom": 103}, {"atoms": "Si2–F7", "group": "F", "length_ang": 1.685, "bond_order": 0.53, "charge": -0.63, "hydrogen_bonds_accepted": 0, "angle_from_the_leaving_atom": 96}, {"atoms": "Si2–F9", "group": "F", "length_ang": 2.287, "bond_order": 0.18, "charge": -0.59, "hydrogen_bonds_accepted": 1, "angle_from_the_leaving_atom": 170}], "other_changing_bonds": [{"atoms": "F8–H24", "length_ang": 1.134, "bond_order": 0.42}, {"atoms": "F9–H24", "length_ang": 1.151, "bond_order": 0.4}]}, {"point": "intermediate 2", "what": "an adduct", "molecules": "Si₂H₈NO₃F₂⁻ + HF + 3 H₂O", "free_energy_at_25_C_kJ_per_mol": {"ωB97M-V": -29.8, "PBE0-D3(BJ)": -14.0, "r²SCAN-D4": -30.9, "LC-ωPBE-D3(BJ)": -21.1, "ωB97M-V in C-PCM": -19.4}, "energy_without_thermal_terms_by_ωB97M-V_kJ_per_mol": -111.9, "centre": "Si2", "centre's_charge": 1.87, "centre's_neighbours": [{"atoms": "Si2–O5", "group": "O(Si), which leaves", "length_ang": 1.769, "bond_order": 0.53, "charge": -1.02, "hydrogen_bonds_accepted": 1}, {"atoms": "Si2–N1", "group": "NH₃", "length_ang": 1.95, "bond_order": 0.44, "charge": -0.76, "hydrogen_bonds_accepted": 0, "angle_from_the_leaving_atom": 90}, {"atoms": "Si2–O3", "group": "OH", "length_ang": 1.812, "bond_order": 0.49, "charge": -0.8, "hydrogen_bonds_accepted": 2, "angle_from_the_leaving_atom": 88}, {"atoms": "Si2–O4", "group": "OH", "length_ang": 1.753, "bond_order": 0.58, "charge": -0.89, "hydrogen_bonds_accepted": 1, "angle_from_the_leaving_atom": 94}, {"atoms": "Si2–F7", "group": "F", "length_ang": 1.707, "bond_order": 0.5, "charge": -0.65, "hydrogen_bonds_accepted": 0, "angle_from_the_leaving_atom": 173}, {"atoms": "Si2–F8", "group": "F", "length_ang": 1.71, "bond_order": 0.5, "charge": -0.63, "hydrogen_bonds_accepted": 0, "angle_from_the_leaving_atom": 92}]}, {"point": "saddle 3", "what": "Between the two ends of its descents, H21 moves from F9 to O5.", "unstable_mode_per_cm": "82i", "that_mode_mostly_changes": ["F9–H21", "O5–H21"], "free_energy_at_25_C_kJ_per_mol": {"ωB97M-V": -23.2, "PBE0-D3(BJ)": -6.8, "r²SCAN-D4": -26.2, "LC-ωPBE-D3(BJ)": -14.0, "ωB97M-V in C-PCM": -7.3}, "energy_without_thermal_terms_by_ωB97M-V_kJ_per_mol": -109.5, "centre": "Si2", "centre's_charge": 1.89, "centre's_neighbours": [{"atoms": "Si2–O5", "group": "OH(Si), which leaves", "length_ang": 1.859, "bond_order": 0.42, "charge": -0.91, "hydrogen_bonds_accepted": 0}, {"atoms": "Si2–N1", "group": "NH₃", "length_ang": 1.958, "bond_order": 0.43, "charge": -0.76, "hydrogen_bonds_accepted": 0, "angle_from_the_leaving_atom": 89}, {"atoms": "Si2–O3", "group": "OH", "length_ang": 1.742, "bond_order": 0.59, "charge": -0.9, "hydrogen_bonds_accepted": 1, "angle_from_the_leaving_atom": 91}, {"atoms": "Si2–O4", "group": "OH", "length_ang": 1.754, "bond_order": 0.57, "charge": -0.88, "hydrogen_bonds_accepted": 1, "angle_from_the_leaving_atom": 85}, {"atoms": "Si2–F7", "group": "F", "length_ang": 1.709, "bond_order": 0.5, "charge": -0.65, "hydrogen_bonds_accepted": 0, "angle_from_the_leaving_atom": 175}, {"atoms": "Si2–F8", "group": "F", "length_ang": 1.698, "bond_order": 0.52, "charge": -0.64, "hydrogen_bonds_accepted": 0, "angle_from_the_leaving_atom": 91}], "other_changing_bonds": [{"atoms": "O5–H21", "length_ang": 1.186, "bond_order": 0.43}, {"atoms": "F9–H21", "length_ang": 1.161, "bond_order": 0.39}]}, {"point": "intermediate 3", "what": "an adduct", "molecules": "Si₂H₉NO₃F₂ + F⁻ + 3 H₂O", "free_energy_at_25_C_kJ_per_mol": {"ωB97M-V": -31.3, "PBE0-D3(BJ)": -15.2, "r²SCAN-D4": -34.2, "LC-ωPBE-D3(BJ)": -22.5, "ωB97M-V in C-PCM": -15.9}, "energy_without_thermal_terms_by_ωB97M-V_kJ_per_mol": -112.7, "centre": "Si2", "centre's_charge": 1.89, "centre's_neighbours": [{"atoms": "Si2–O5", "group": "OH(Si), which leaves", "length_ang": 1.896, "bond_order": 0.4, "charge": -0.89, "hydrogen_bonds_accepted": 0}, {"atoms": "Si2–N1", "group": "NH₃", "length_ang": 1.954, "bond_order": 0.44, "charge": -0.75, "hydrogen_bonds_accepted": 0, "angle_from_the_leaving_atom": 86}, {"atoms": "Si2–O3", "group": "OH", "length_ang": 1.729, "bond_order": 0.61, "charge": -0.9, "hydrogen_bonds_accepted": 1, "angle_from_the_leaving_atom": 92}, {"atoms": "Si2–O4", "group": "OH", "length_ang": 1.724, "bond_order": 0.59, "charge": -0.9, "hydrogen_bonds_accepted": 1, "angle_from_the_leaving_atom": 91}, {"atoms": "Si2–F7", "group": "F", "length_ang": 1.702, "bond_order": 0.51, "charge": -0.65, "hydrogen_bonds_accepted": 0, "angle_from_the_leaving_atom": 170}, {"atoms": "Si2–F8", "group": "F", "length_ang": 1.718, "bond_order": 0.48, "charge": -0.63, "hydrogen_bonds_accepted": 0, "angle_from_the_leaving_atom": 84}], "imaginary_modes_counted_as_real_per_cm": ["9i"]}, {"point": "saddle 4", "what": "Between the two ends of its descents, Si2–O5 breaks.", "unstable_mode_per_cm": "82i", "that_mode_mostly_changes": ["Si2–O5"], "free_energy_at_25_C_kJ_per_mol": {"ωB97M-V": -12.6, "PBE0-D3(BJ)": 3.2, "r²SCAN-D4": -14.1, "LC-ωPBE-D3(BJ)": -0.5, "ωB97M-V in C-PCM": 2.6}, "energy_without_thermal_terms_by_ωB97M-V_kJ_per_mol": -102.8, "centre": "Si2", "centre's_charge": 1.92, "centre's_neighbours": [{"atoms": "Si2–O5", "group": "OH(Si), which leaves", "length_ang": 2.387, "bond_order": 0.17, "charge": -0.89, "hydrogen_bonds_accepted": 0}, {"atoms": "Si2–N1", "group": "NH₃", "length_ang": 1.915, "bond_order": 0.47, "charge": -0.77, "hydrogen_bonds_accepted": 0, "angle_from_the_leaving_atom": 86}, {"atoms": "Si2–O3", "group": "OH", "length_ang": 1.707, "bond_order": 0.65, "charge": -0.89, "hydrogen_bonds_accepted": 1, "angle_from_the_leaving_atom": 82}, {"atoms": "Si2–O4", "group": "OH", "length_ang": 1.704, "bond_order": 0.65, "charge": -0.89, "hydrogen_bonds_accepted": 1, "angle_from_the_leaving_atom": 81}, {"atoms": "Si2–F7", "group": "F", "length_ang": 1.658, "bond_order": 0.55, "charge": -0.62, "hydrogen_bonds_accepted": 0, "angle_from_the_leaving_atom": 179}, {"atoms": "Si2–F8", "group": "F", "length_ang": 1.686, "bond_order": 0.53, "charge": -0.62, "hydrogen_bonds_accepted": 0, "angle_from_the_leaving_atom": 83}]}, {"point": "the products' complex", "molecules": "SiH₅NO₂F₂ + SiH₄O + F⁻ + 3 H₂O", "free_energy_at_25_C_kJ_per_mol": {"ωB97M-V": -45.0, "PBE0-D3(BJ)": -36.5, "r²SCAN-D4": -51.2, "LC-ωPBE-D3(BJ)": -34.9, "ωB97M-V in C-PCM": -29.4}, "energy_without_thermal_terms_by_ωB97M-V_kJ_per_mol": -134.9, "centre": "Si2", "centre's_charge": 1.96, "centre's_neighbours": [{"atoms": "Si2–O5", "group": "OH(Si), which leaves", "length_ang": 4.488, "bond_order": 0, "charge": -0.93, "hydrogen_bonds_accepted": 1}, {"atoms": "Si2–N1", "group": "NH₃", "length_ang": 1.954, "bond_order": 0.44, "charge": -0.78, "hydrogen_bonds_accepted": 0}, {"atoms": "Si2–O3", "group": "OH", "length_ang": 1.643, "bond_order": 0.76, "charge": -0.94, "hydrogen_bonds_accepted": 0}, {"atoms": "Si2–O4", "group": "OH", "length_ang": 1.673, "bond_order": 0.69, "charge": -0.89, "hydrogen_bonds_accepted": 1}, {"atoms": "Si2–F7", "group": "F", "length_ang": 1.692, "bond_order": 0.53, "charge": -0.64, "hydrogen_bonds_accepted": 0}, {"atoms": "Si2–F8", "group": "F", "length_ang": 1.645, "bond_order": 0.58, "charge": -0.61, "hydrogen_bonds_accepted": 0}]}], "net_reaction": {"about": "That bond's reaction with the neutral reagent, between separate molecules in the continuum with no explicit water, each at 1 mol/L but for water, which is pure. Against eight measured equilibria, ωB97M-V's net reactions are 28 kJ/mol (109%) too favourable for the four in which HF replaces a borate's OH, and 6 (47%) off on average for the rest. Against the NBS tables (Wagman et al., J. Phys. Chem. Ref. Data 11, Suppl. 2, 1982), ωB97M-V in SMD hydrates a lone HF 14 kJ/mol (43%) too weakly, and a water 4 kJ/mol (16%) too strongly, which by itself makes the side with HF too high.", "smiles": "F + N[Si](O)(O)O[SiH3] >> N[Si](O)(O)F + O[SiH3]", "free_energy_at_25_C_kJ_per_mol": {"ωB97M-V": -33.1, "PBE0-D3(BJ)": -31.2, "r²SCAN-D4": -35.5, "LC-ωPBE-D3(BJ)": -30.6, "CCSD(T)": -31.0, "ωB97M-V in C-PCM": -29.8}, "energy_without_thermal_terms_by_ωB97M-V_kJ_per_mol": -26.9}, "starts_in_the_search": 9262, "series": ["Si–OSiH₃, with OH or NH₂ on the centre, in which what changes is the number of NH₂ groups on the centre", "Si(NH₂)(OH)₂–OSiH₃ with each etchant"], "structures_ang": {"the separate cluster": ["N 1.015 1.491 1.122", "Si -0.299 0.729 0.376", "O -1.072 -0.232 1.466", "O -1.220 1.950 -0.220", "O 0.027 -0.289 -0.861", "Si 0.320 -1.846 -1.307", "H 1.499 2.260 0.663", "H 1.644 0.965 1.724", "H -1.303 0.148 2.327", "H -1.840 1.751 -0.938", "H -0.870 -2.689 -1.037", "H 0.619 -1.855 -2.758", "H 1.481 -2.383 -0.555"], "the reactants' complex": ["N 0.274 0.321 -1.193", "Si -0.883 1.193 -0.072", "O -0.073 1.537 1.267", "O -2.188 0.258 0.071", "O -1.302 2.544 -0.843", "Si -1.233 4.178 -1.057", "F 1.368 -0.076 2.431", "F 1.684 -3.025 -0.423", "F -0.153 -2.422 -1.652", "O 0.446 -2.515 2.066", "O -1.805 -2.288 0.511", "O 2.639 -0.463 0.138", "H 1.215 0.163 -0.747", "H 0.436 0.841 -2.065", "H 0.509 0.853 1.780", "H -2.083 -0.721 0.300", "H -0.606 4.813 0.126", "H -0.432 4.464 -2.269", "H -2.614 4.681 -1.232", "H 0.964 -2.798 1.287", "H 0.801 -2.751 -1.040", "H -0.045 -0.634 -1.467", "H 0.777 -1.596 2.253", "H -1.076 -2.362 1.179", "H -1.339 -2.463 -0.336", "H 2.454 -1.405 -0.056", "H 2.265 -0.324 1.045"], "saddle 1": ["N -2.466 2.251 -1.328", "Si -1.209 1.182 -0.470", "O -0.270 0.911 -1.757", "O -2.231 0.028 0.016", "O -0.716 2.272 0.623", "Si 0.314 2.409 1.917", "F 0.501 -0.082 0.805", "F 2.219 -2.912 -1.091", "F 0.052 -3.656 -1.169", "O 2.087 -0.206 -1.260", "O -1.047 -2.186 0.854", "O 2.396 -2.002 1.541", "H -2.054 3.114 -1.703", "H -3.227 2.539 -0.700", "H 0.610 0.445 -1.686", "H -1.887 -0.864 0.308", "H 0.105 3.798 2.404", "H -0.042 1.484 3.014", "H 1.731 2.275 1.519", "H 1.676 -0.134 -0.363", "H 1.088 -3.311 -1.145", "H -2.907 1.767 -2.120", "H 2.179 -1.179 -1.371", "H -0.739 -2.762 0.119", "H -0.326 -1.515 0.949", "H 2.405 -2.400 0.646", "H 1.756 -1.267 1.448"], "intermediate 1": ["N -1.755 2.204 -0.670", "Si -0.520 0.983 0.256", "O 0.320 0.907 -1.179", "O -1.836 0.013 0.519", "O -0.209 2.237 1.309", "Si 0.756 2.409 2.631", "F 0.568 -0.066 1.067", "F 2.067 -2.998 -0.960", "F -0.212 -3.217 -1.126", "O 2.707 -0.406 -1.337", "O -1.468 -2.631 1.143", "O -0.895 -1.141 -2.776", "H -1.281 3.047 -1.007", "H -2.514 2.515 -0.057", "H 1.185 0.423 -1.159", "H -1.652 -0.901 0.844", "H 2.187 2.210 2.291", "H 0.572 3.795 3.125", "H 0.375 1.463 3.710", "H 3.306 -0.147 -0.620", "H 0.995 -3.112 -1.035", "H -2.194 1.763 -1.484", "H 2.521 -1.360 -1.179", "H -0.980 -2.897 0.325", "H -0.853 -2.809 1.870", "H -0.682 -1.906 -2.200", "H -0.507 -0.377 -2.302"], "saddle 2": ["N 1.547 1.492 0.379", "Si -0.376 1.323 0.263", "O -0.093 -0.188 -0.495", "O -2.017 0.930 0.565", "O -0.480 2.321 -1.097", "Si -0.604 2.001 -2.695", "F -0.415 2.566 1.400", "F -0.553 -2.004 2.424", "F 0.089 0.176 2.185", "O -2.480 -1.757 0.453", "O 2.137 -1.665 -0.789", "O 1.444 -3.482 1.234", "H 2.024 1.117 -0.446", "H 1.834 2.468 0.481", "H -0.819 -0.830 -0.408", "H -2.457 1.528 1.184", "H -0.818 3.289 -3.401", "H -1.748 1.102 -2.997", "H 0.635 1.376 -3.228", "H 1.318 -1.105 -0.724", "H 1.904 0.981 1.192", "H 2.114 -2.041 -1.682", "H -2.518 -0.776 0.551", "H -0.235 -0.923 2.301", "H -1.876 -2.022 1.177", "H 1.723 -2.889 0.500", "H 0.720 -2.989 1.674"], "intermediate 2": ["N 0.373 -0.328 -1.850", "Si 0.011 0.757 -0.271", "O 1.790 0.853 0.058", "O -1.680 0.643 -0.722", "O -0.036 -0.704 0.725", "Si -0.417 -0.831 2.312", "F 0.250 2.128 -1.260", "F -0.347 1.750 1.075", "F 3.468 1.583 -1.510", "O 2.363 2.834 1.926", "O -0.692 -3.031 -0.651", "O -2.903 -1.589 -1.566", "H 1.353 -0.272 -2.139", "H -0.188 -0.008 -2.644", "H 2.108 0.061 0.515", "H -2.251 1.132 -0.114", "H -1.781 -0.328 2.618", "H -0.377 -2.276 2.659", "H 0.553 -0.125 3.189", "H 0.157 -1.323 -1.716", "H 2.743 1.275 -0.857", "H 2.135 2.138 1.267", "H -3.710 -1.700 -1.041", "H -1.542 -2.681 -1.002", "H -0.396 -2.304 -0.060", "H 1.502 3.093 2.287", "H -2.487 -0.747 -1.228"], "saddle 3": ["N -0.349 0.742 -1.379", "Si -0.466 1.433 0.449", "O 0.986 2.310 0.055", "O -1.844 0.394 0.763", "O 0.546 -0.013 1.035", "Si 0.161 -1.036 2.301", "F -1.490 2.657 -0.161", "F -0.492 2.090 2.015", "F 2.072 -0.976 -0.463", "O 0.241 -2.859 -1.402", "O 3.002 1.399 -1.551", "O -2.269 -1.918 -0.553", "H -0.125 1.502 -2.028", "H -1.235 0.337 -1.689", "H 1.380 2.720 0.837", "H -2.670 0.890 0.843", "H 1.449 -1.641 2.724", "H -0.425 -0.288 3.430", "H -0.747 -2.125 1.881", "H 0.369 0.024 -1.514", "H 1.355 -0.466 0.295", "H 0.917 -2.227 -1.086", "H -2.141 -1.066 -0.055", "H 2.299 1.826 -1.002", "H 2.880 0.459 -1.319", "H -0.617 -2.492 -1.092", "H -2.787 -1.674 -1.334"], "intermediate 3": ["N -1.721 0.222 1.341", "Si -0.668 1.327 0.120", "O 0.309 2.253 -0.966", "O -1.036 0.151 -1.086", "O 0.814 0.296 0.699", "Si 1.826 0.706 1.968", "F -2.083 2.240 -0.124", "F -0.273 2.319 1.466", "F 1.728 -1.340 -0.728", "O -2.271 -2.232 -0.963", "O 0.170 -3.537 -0.478", "O 2.101 0.769 -2.464", "H -2.671 0.084 0.987", "H -1.808 0.653 2.265", "H 0.715 3.028 -0.554", "H -1.848 -1.336 -1.046", "H 1.093 0.687 3.252", "H 2.867 -0.350 1.991", "H 2.480 2.016 1.755", "H -1.316 -0.708 1.480", "H 1.219 -0.506 -0.002", "H -2.639 -2.420 -1.839", "H -0.599 0.304 -1.935", "H 0.771 -2.765 -0.578", "H -0.720 -3.162 -0.655", "H 2.061 -0.065 -1.951", "H 1.500 1.366 -1.957"], "saddle 4": ["N -0.808 0.573 -1.411", "Si -1.088 1.419 0.284", "O 0.288 2.357 -0.088", "O -2.088 0.094 0.670", "O 0.568 -0.089 1.111", "Si 1.473 0.240 2.456", "F -2.254 2.445 -0.298", "F -1.089 1.960 1.881", "F 1.453 -1.108 -0.989", "O -2.448 -2.407 -0.482", "O 2.590 1.323 -1.302", "O 0.085 -3.299 -1.300", "H -0.581 1.262 -2.134", "H -1.638 0.064 -1.727", "H 0.585 2.911 0.648", "H -2.287 0.023 1.614", "H 1.983 1.633 2.442", "H 0.625 0.047 3.655", "H 2.625 -0.694 2.505", "H -0.024 -0.105 -1.394", "H 0.999 -0.555 0.319", "H -2.291 -1.529 -0.069", "H -1.561 -2.713 -0.777", "H 2.316 0.380 -1.269", "H 1.823 1.774 -0.883", "H 0.097 -3.524 -2.242", "H 0.647 -2.481 -1.220"], "the products' complex": ["N 0.074 1.561 1.132", "Si -1.098 0.284 2.034", "O 0.106 -0.820 2.204", "O -2.092 0.418 0.696", "O 0.335 -1.175 -1.960", "Si 0.044 -2.601 -1.184", "F -2.202 -0.716 2.837", "F -1.260 1.429 3.205", "F 1.788 0.612 -0.946", "O 0.468 2.553 -2.270", "O -1.715 0.749 -2.051", "O 2.628 -0.541 1.219", "H -0.451 2.376 0.803", "H 0.586 1.184 0.313", "H 1.017 -0.669 1.848", "H -2.899 -0.115 0.755", "H -0.225 -3.626 -2.221", "H 1.216 -3.013 -0.371", "H -1.144 -2.505 -0.299", "H 0.790 1.922 1.770", "H 0.942 -0.480 -1.539", "H -0.388 2.072 -2.259", "H 1.063 1.917 -1.810", "H -1.069 0.020 -2.176", "H -1.878 0.722 -1.082", "H 2.944 -1.434 1.012", "H 2.419 -0.126 0.338"]}, "run_times": ["search by a learned potential (OrbMol-v2) plus a model of solvation (27 atoms): 952 s on 32 vCPUs (AMD EPYC).", "convergence of saddles, with the descents to their ends, by B3LYP-D4 in C-PCM water, in PySCF, 4 runs (27 atoms): 646 to 1,180 s each on 8 vCPUs (AMD EPYC, Intel Xeon).", "relaxation of the lowest candidates by B3LYP-D4 in C-PCM water, in PySCF, 6 runs (27 atoms): 67 to 687 s each on 8 vCPUs (AMD EPYC, Intel Xeon).", "vibrations by B3LYP-D4 in C-PCM water, in PySCF, 9 runs (27 atoms): 762 to 1,260 s each on 16 vCPUs (AMD EPYC).", "search by a learned potential (OrbMol-v2) plus a model of solvation, 2 runs (13 to 14 atoms): 108 to 416 s each on 16 vCPUs (AMD EPYC).", "relaxation of the lowest candidates by B3LYP-D4 in C-PCM water, in PySCF, 5 runs (2 to 14 atoms): 12 to 188 s each on 4 vCPUs (AMD EPYC).", "vibrations by B3LYP-D4 in C-PCM water, in PySCF, 5 runs (2 to 14 atoms): 7 to 245 s each on 4 vCPUs (AMD EPYC).", "search by a learned potential (OrbMol-v2) plus a model of solvation, 3 runs (2 to 9 atoms): 11 to 216 s each on 4 vCPUs (AMD EPYC).", "def2-TZVPD single points in PySCF, in four functionals in SMD water, and in ωB97M-V also in C-PCM and a vacuum, 14 runs (2 to 27 atoms): 11 to 1,148 s each on 4 vCPUs (AMD EPYC, Intel Xeon)."]}